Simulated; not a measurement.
{"formula": "RbAmW2O8", "space_group": "C2/c", "property": "band gap", "method": {"name": "HSE06, without phonons or spin–orbit coupling", "program": "our DFT code", "known_error": "We have no test on such magnets, and in our tests on four magnetic dioxides of actinides HSE06 missed the measured gap by 0.3 eV on average."}, "notes": ["With americium this gap may depend on the code: in our one test, of its diiodide, VASP's was 0.4 eV narrower than our DFT code's.", "HSE06 with spin–orbit coupling isn't set up here for magnets.", "Spin–orbit coupling, which is left out, splits a partly filled f shell, and may change this gap markedly.", "Coordinates of k are in the reciprocal axes of the conventional cell.", "The remaining notes are on the crystal's structure and ground state.", "Nearly all the compounds of Am from which the hull is built are copies of like elements' compounds, so a missing competing phase is likelier than usual.", "A partly filled 5f shell has several states in r²SCAN, and a calculation can end in one that is up to 0.1 eV per atom above the lowest, with another gap and another ranking of the magnetic orders. In our tests against measurement, r²SCAN bound trivalent americium too weakly, by about 0.8 eV for each Am atom, and tetravalent by 0.4. So it can make americium divalent where it really isn't.", "The ground state's moments on americium are the spins alone, without the orbital moments that spin–orbit coupling brings. In trivalent americium, the usual kind, the orbital moment cancels the spin, so americium may really have no moment.", "r²SCAN puts the filled 5f levels of americium too high and the empty ones too low, so the real gap may be much wider than r²SCAN's, as it was by 1.5 to 2 eV in our tests of three dioxides.", "The ground state's two gaps alone don't show whether spin–orbit coupling has inverted the bands.", "r²SCAN can choose the wrong magnetic order, or give one to a crystal that really has none."], "values": {"band_gap_eV": 3.47, "gap_type": "indirect", "valence_top_at": "Γ", "conduction_bottom_at": "zone-boundary point k = (0, 0, 0.5)", "least_direct_gap_eV": 3.5, "least_direct_gap_at": "zone-boundary point k = (0, 0, 0.5)", "band_gap_with_spin_orbit_eV": null}, "structure": {"cell": {"a": 10.808, "b": 10.658, "c": 7.632, "beta": 130.5}, "sites": [["Rb", "4e", 0, 0.1985, 0.25], ["Am", "4e", 0, 0.7731, 0.25], ["W", "8f", 0.1933, 0.4984, 0.7304], ["O", "8f", 0.0237, 0.3944, 0.9724], ["O", "8f", 0.131, 0.0766, 0.6931], ["O", "8f", 0.1872, 0.4314, 0.4363], ["O", "8f", 0.2287, 0.1565, 0.1377]], "relaxed_in": "r²SCAN", "starting_structure": "a guess, made by putting other elements into another crystal's structure, with its cell estimated from like compounds, by learned potentials and a fit to DFT's volumes"}, "ground_state": {"method": "r²SCAN", "program": "our DFT code", "energy_above_hull_meV_per_atom": 0, "band_gap_eV": 0.75, "band_gap_with_spin_orbit_eV": 0.41, "magnetic_order": "antiferromagnetic"}, "run_times": {"this_property": ["Our DFT code, HSE06 single point with band energies, 2 runs (24 atoms, 3×3×3 k-mesh, bands at 6 k-points, spin-polarised): 7.8 to 11 min each on 16 vCPUs (Intel Xeon).", "Our DFT code, PBEsol+U single point, 2 runs (24 atoms, 2×2×2 k-mesh, spin-polarised): 24 to 34 s each on 4 vCPUs (Intel Xeon).", "Our DFT code, PBEsol+U search for the lowest filling of the orbitals (24 atoms, 2×2×2 k-mesh, spin-polarised, light settings): 1.9 min on 4 vCPUs (Intel Xeon).", "Together these used 5.3 vCPU-hours."]}}